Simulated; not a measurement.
{"formula": "Ag2Au3", "space_group": "P-1", "property": "Mössbauer parameters", "of": {"nucleus": "197Au"}, "method": {"name": "r²SCAN", "program": "dft", "known_error": "Those of linear gold(I) were 11 to 38% too small, and those of square-planar gold(III) up to 1.9 mm/s off, most of all where the measured one is near zero."}, "notes": ["Spin–orbit coupling is left out, which can move the gradients at and beside Au. In our tests it moved some heavy elements' by next to nothing, and Bi's in Bi₂Se₃ by over half.", "Where the asymmetry is near 1, the signs and Vzz's axis say little."], "caution": "Some of these results are doubtful; see the notes after them.", "structure": {"cell": {"a": 5.043, "b": 5.808, "c": 6.508, "alpha": 102.95, "beta": 97.44, "gamma": 106.56}, "sites": [["Ag", "1a", 0, 0, 0], ["Ag", "1c", 0, 0.5, 0], ["Ag", "2i", 0.1997, 0.4004, 0.4016], ["Au", "2i", 0.1996, 0.8995, 0.401], ["Au", "2i", 0.3996, 0.3011, 0.8014], ["Au", "2i", 0.4005, 0.7995, 0.8001]], "relaxed_in": "r²SCAN", "starting_structure": "a calculated one from the Alexandria database"}, "values": {"sites": {"Au1": {"isomer_shift_mm_per_s": null, "quadrupole_splitting_mm_per_s": 0.44, "Vzz_1e21_V_per_m2": 3.92, "asymmetry": 0.56, "Vzz_axis": "at 17° to its shortest bond (to Ag)"}, "Au2": {"isomer_shift_mm_per_s": null, "quadrupole_splitting_mm_per_s": 0.46, "Vzz_1e21_V_per_m2": 4.12, "asymmetry": 0.62, "Vzz_axis": "towards a neighbouring Ag"}, "Au3": {"isomer_shift_mm_per_s": null, "quadrupole_splitting_mm_per_s": -0.65, "Vzz_1e21_V_per_m2": -5.38, "asymmetry": 0.91, "Vzz_axis": "at 23° to its shortest bond (to Au)"}}}, "ground_state": {"method": "r²SCAN", "program": "dft", "energy_above_hull_meV_per_atom": 10, "magnetic_order": "none"}, "notes_on_the_results": {"notes": ["The parameters are for atoms at rest. Velocities are for the γ ray of 77.3 keV. The splitting has the sign of eQVzz, for the ground level's tabulated quadrupole moment Q of +547 mb (Stone, IAEA, INDC(NDS)-0833, 2021). A site's number counts its element's sites in the structure's order.", "At Au1 the isomer shift comes out as +0.06 mm/s.", "At Au1, a coarser mesh of k-points changes the quadrupole splitting by 0.03 mm/s.", "At Au2 the isomer shift comes out as −0.07 mm/s.", "At Au2, a coarser mesh of k-points changes the quadrupole splitting by 0.03 mm/s.", "At Au3 the isomer shift comes out as +0.32 mm/s.", "By Löwdin's projections in the DFT code, Au1's d orbitals hold 9.79 electrons, and dxy + dx²−y² − (dxz + dyz)/2 − dz² is −0.01, with z along the axis of Vzz; Au2's d orbitals hold 9.79 electrons, and dxy + dx²−y² − (dxz + dyz)/2 − dz² is −0.01, with z along the axis of Vzz; Au3's d orbitals hold 9.79 electrons, and dxy + dx²−y² − (dxz + dyz)/2 − dz² is +0.01, with z along the axis of Vzz. These counts move charge from anions to cations, so they compare only between sites with like neighbours, and to about 0.03 electron. A positive imbalance makes Vzz more positive, but uneven p orbitals, which aren't counted, often outweigh it.", "The isomer shift is against a source in Pt, from the density at the nucleus by a straight line that is fitted to the measured shifts of 12 sites. It misses those by nearly a fifth of their range, so the shift isn't given as a value.", "The remaining notes are on the crystal's structure and ground state.", "Another structure of this formula, one from OQMD in space group P4/m, lies 10 meV per atom below the crystal."]}, "run_times": {"this_property": ["r²SCAN single point with electric field gradients (10 atoms, 2,464 k-points): 3.3 min on 16 vCPUs (Intel Xeon).", "r²SCAN single point with electric field gradients on a coarser k-mesh as a check (10 atoms, 1,287 k-points): 52 s on 16 vCPUs (Intel Xeon).", "r²SCAN single point (10 atoms, 560 k-points): 47 s on 16 vCPUs (Intel Xeon).", "Together these used 79 vCPU-minutes."]}}